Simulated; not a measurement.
{"formula": "NbVGaC", "space_group": "P-3m1", "property": "plasma frequency and Fermi velocity", "method": {"name": "r²SCAN", "program": "The DFT code and BoltzTraP2 26.3.1", "known_error": "In our tests on 28 metals, its plasma frequencies missed the measured ones by 13% in the median and were mostly too high, most of all in the magnets Fe and FeSn, at 1.7 and 2.6 times the measured."}, "notes": ["BoltzTraP2 interpolated the bands from 181 irreducible k-points. The sums over the Fermi surface are at 300 K, without spin–orbit coupling. The plasma frequency is Drude's, unscreened. All electrons are taken to have one mean free path λ, which isn't calculated. Correlations that make electrons heavier are left out."], "values": {"plasma_frequency_eV": 3.76, "rms_fermi_velocity_1e5_m_per_s": 3.43, "resistivity_times_mean_free_path_1e-16_ohm_m2": 14.2, "lowest_plasma_frequency_eV": 2.16, "highest_plasma_frequency_eV": 4.34, "resistivity_times_mean_free_path_along_best_axis_1e-16_ohm_m2": 11.1, "resistivity_times_mean_free_path_along_worst_axis_1e-16_ohm_m2": 32.2}, "structure": {"cell": {"a": 3.048, "c": 13.109}, "sites": [["Nb", "2d", "1/3", "2/3", 0.0963], ["V", "2d", "1/3", "2/3", 0.4212], ["Ga", "2d", "1/3", "2/3", 0.7351], ["C", "1a", 0, 0, 0], ["C", "1b", 0, 0, 0.5]], "relaxed_in": "r²SCAN", "starting_structure": "a calculated one, made by putting other elements into a structure from the Materials Project or the Crystallography Open Database and relaxing it with the learned potential PET-OMat"}, "ground_state": {"method": "r²SCAN", "program": "dft", "energy_above_hull_meV_per_atom": 35, "magnetic_order": "none"}, "notes_on_the_results": {"notes": ["The plasma frequency is 4.34 eV in the ab plane and 2.16 along c, with a root mean square of 3.76. On their own k-mesh, these sums have 0.60 states per eV and atom at the Fermi level.", "The resistivity times λ is 11.1 × 10⁻¹⁶ Ω m² in the ab plane and 32.2 along c, with a harmonic mean of 14.2."]}, "run_times": {"this_property": ["r²SCAN single point with band energies, 2 runs (8 atoms, 441 k-points): 11 s (bands at 100 k-points) and 16 s (bands at 181 k-points) on 4 vCPUs (AMD EPYC).", "r²SCAN single point with band energies (8 atoms, 441 k-points, bands at 320 k-points): 9 s on 16 vCPUs (AMD EPYC).", "BoltzTraP2, band interpolation and Boltzmann transport, 2 runs (8 atoms, 5 bands): 4 s (100 irreducible k-points) and 4 s (181 irreducible k-points) on 4 vCPUs (AMD EPYC).", "Together these used 4.7 vCPU-minutes."]}}